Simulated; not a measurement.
{"formula": "Rh4AuIn5", "space_group": "P4/mmm", "property": "electric field gradients and quadrupole couplings", "method": {"name": "r²SCAN", "program": "dft", "known_error": "These runs use's own PAW data, which differ from the ground state's."}, "notes": ["The gradients are for atoms at rest. Vzz is the tensor's principal value of largest size. A coupling is the size of eQVzz/h, for the isotope's tabulated quadrupole moment Q (Stone, IAEA, INDC(NDS)-0833, 2021). A site's number counts its element's sites in the structure's order.", "Spin–orbit coupling is left out, which can move the gradients at and beside Au and In. In our tests it moved some heavy elements' by next to nothing, and Bi's in Bi₂Se₃ by over half."], "values": {"sites": {"Rh1": {"Vzz_1e21_V_per_m2": 1.67, "asymmetry": 0.0}, "Rh2": {"Vzz_1e21_V_per_m2": 1.05, "asymmetry": 0.0}, "Au": {"Vzz_1e21_V_per_m2": 6.78, "asymmetry": 0.0, "Vzz_axis": "along c", "isotope": "197Au", "quadrupole_coupling_size_MHz": 89.7, "highest_NQR_line_MHz": 44.9}, "In1": {"Vzz_1e21_V_per_m2": -1.15, "asymmetry": 0.0, "isotope": "115In", "quadrupole_coupling_size_MHz": 21.5, "highest_NQR_line_MHz": 3.59}, "In2": {"Vzz_1e21_V_per_m2": 0.8, "asymmetry": 0.0, "isotope": "115In", "quadrupole_coupling_size_MHz": 14.9, "highest_NQR_line_MHz": 2.49}, "In3": {"Vzz_1e21_V_per_m2": -1.13, "asymmetry": 0.0, "isotope": "115In", "quadrupole_coupling_size_MHz": 21.0, "highest_NQR_line_MHz": 3.51}}}, "structure": {"cell": {"a": 3.154, "c": 17.194}, "sites": [["Rh", "2g", 0, 0, 0.2108], ["Rh", "2g", 0, 0, 0.4043], ["Au", "1a", 0, 0, 0], ["In", "1d", 0.5, 0.5, 0.5], ["In", "2h", 0.5, 0.5, 0.1144], ["In", "2h", 0.5, 0.5, 0.3075]], "relaxed_in": "r²SCAN", "starting_structure": "a calculated one from the Alexandria database"}, "ground_state": {"method": "r²SCAN", "program": "dft", "energy_above_hull_meV_per_atom": 39, "magnetic_order": "none"}, "notes_on_the_results": {"notes": ["By Löwdin's projections in the DFT code, Au's d orbitals hold 9.67 electrons, and dxy + dx²−y² − (dxz + dyz)/2 − dz² is +0.02, with z along the axis of Vzz. These counts move charge from anions to cations, so they compare only between sites with like neighbours, and to about 0.03 electron. A positive imbalance makes Vzz more positive, but uneven p orbitals, which aren't counted, often outweigh it.", "The gradient at Au is less sure than the known error says. Those of linear gold(I) were 11 to 38% too small, and those of square-planar gold(III) up to 1.9 mm/s off, most of all where the measured one is near zero.", "At Rh1, Rh2, In1, In2 and In3, a coarser mesh of k-points may change the gradient by up to a quarter, or by 0.04 × 10²¹ V/m² where it is small."]}, "run_times": {"this_property": ["r²SCAN single point with electric field gradients (10 atoms, 2,352 k-points): 55 s on 4 vCPUs (Intel Xeon).", "r²SCAN single point with electric field gradients on a coarser k-mesh as a check (10 atoms, 1,176 k-points): 24 s on 4 vCPUs (Intel Xeon).", "r²SCAN single point (10 atoms, 484 k-points): 28 s on 4 vCPUs (AMD EPYC).", "Together these used 7.1 vCPU-minutes."]}}